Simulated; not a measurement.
{"formula": "Sn2SiS4", "space_group": "P2_1/m", "property": "refractive index and optical absorption", "method": {"name": "r²SCAN+rVV10 by independent particles, moved to HSE06's gap, without excitons, local fields, phonons or spin–orbit coupling", "program": "dft", "known_error": "In our tests on 54 crystals with direct gaps over 1.2 eV, it missed the refractive index measured below the gap by 3% on average, while Abbe numbers were about a quarter too high, and absorption near the edge was often only half the measured."}, "notes": ["Local fields would lower the index and the absorption most for light polarised perpendicular to its chains.", "The onsets share the error of HSE06's gap. In our tests on 150 semiconductors to which it gave 1 to 4 eV, HSE06 missed the measured gap by 0.3 eV on average, and was up to about 1 eV too narrow in ionic ones.", "Coordinates of k are in the reciprocal axes of the conventional cell.", "The remaining notes are on the crystal's structure and ground state.", "The gap in r²SCAN+rVV10 is typically 20 to 30% too narrow, by our tests."], "values": {"refractive_index_at_long_wavelengths": 2.82, "electronic_permittivity": 7.93, "refractive_index_at_589_nm": 3.15, "refractive_index_at_589_nm_by_polarisation": {"nearly perpendicular to the bc plane": 3.01, "at 4° from c": 3.15, "along b": 3.28}, "birefringence_at_long_wavelengths": 0.128, "birefringence_at_589_nm": 0.267, "abbe_number": null, "onset_of_direct_absorption_at_1_per_μm_eV": 2.5, "onset_above_band_gap_eV": 0.53, "onset_of_direct_absorption_at_10_per_μm_eV": 2.86, "direct_absorption_at_589_nm_per_μm": 0, "efficiency_of_an_ideal_solar_cell_0.5_μm_thick_by_direct_absorption_percent": 9.4}, "structure": {"cell": {"a": 6.469, "b": 6.467, "c": 8.482, "beta": 107.96}, "sites": [["Sn", "2e", 0.2197, 0.25, 0.4392], ["Sn", "2e", 0.2707, 0.25, 0.9376], ["Si", "2e", 0.6928, 0.25, 0.2803], ["S", "2e", 0.86, 0.25, 0.539], ["S", "2e", 0.9292, 0.25, 0.1537], ["S", "4f", 0.4761, 0.502, 0.2056]], "relaxed_in": "r²SCAN+rVV10", "starting_structure": "a calculated one from the Alexandria database"}, "ground_state": {"method": "r²SCAN+rVV10", "program": "dft", "energy_above_hull_meV_per_atom": 30, "magnetic_order": "none"}, "notes_on_the_results": {"notes": ["Every transition is moved up by 0.41 eV, which makes the least direct gap 2.43 eV, as in HSE06. The band gap in HSE06 is 1.97 eV, and without phonons nothing is absorbed between the two.", "The transition across r²SCAN+rVV10's least direct gap, at a point near k = (0.28, 0, −0.28), is weak: its Kane energy 2|p|²/m is 0.04 eV, as a mean over polarisations. The first transition at that point whose mean Kane energy is 1 eV or more lies 0.77 eV higher.", "Some polarisation reaches 1 per μm at 2.47 eV, and at 2.71 eV all of them do, a spread of 0.23 eV. The first polarisation lies along b and the last at 39° from a, 90° apart.", "Up to 9 eV, the mean ε₂, smoothed by 0.1 eV, has a peak of 11 at 4.3 eV.", "The mean index rises by 0.4265 from 656 to 486 nm, for an Abbe number of 5.0, which doesn't count, since the crystal absorbs at or near those wavelengths.", "Sunlight (AM1.5G) offers 15.2 mA/cm² above the band gap of 1.97 eV, of which a film 500 nm thick on a mirror, with no reflection at its front, absorbs 6.2 by direct transitions. With only the radiative loss of a perfect absorber with that gap, a film's efficiency would be 9.4%. With so indirect a gap a real film also absorbs with a phonon's help, as silicon does, and could be far more efficient.", "The remaining notes are on the crystal's structure and ground state.", "Another structure of this formula, one built by analogy with a form of Pb₂SiSe₄, in space group P2_1/c, lies 26 meV per atom below the crystal."]}, "run_times": {"this_property": ["HSE06 single point with band energies (14 atoms, 30 k-points, bands at 9 k-points): 17 s on 16 vCPUs (AMD EPYC).", "r²SCAN+rVV10 single point with independent-particle optics (14 atoms, 60 k-points, 30-point k-mesh for the optics, 119 bands, k·p interpolation between the k-points): 39 s on 4 vCPUs (AMD EPYC).", "r²SCAN+rVV10 single point with independent-particle optics (14 atoms, 60 k-points, 1 k-point for the optics, 25 empty bands): 25 s on 4 vCPUs (Intel Xeon).", "Together these used 8.8 vCPU-minutes."]}}